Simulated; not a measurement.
{"formula": "BiSF", "space_group": "P6_3mc", "property": "band gap under pressure", "method": {"name": "r²SCAN, from cells of slightly less and more volume with the shape and atoms relaxed, at 0 K", "program": "dft", "known_error": "In our tests of r²SCAN on nine mostly stiff crystals without moments, the gap's dE/d ln V was on average 1.0 eV from the measured one and its dE/dP 7 meV per GPa, though a soft crystal's error per GPa can be many times that."}, "notes": ["The slopes leave out spin–orbit coupling, which can change them.", "The remaining notes are on the crystal's structure and ground state.", "Without spin–orbit coupling, the gap in r²SCAN of a compound of Pb, Bi or Po can be far wider than the real one, as it is in PbTe and Bi₂Te₃.", "With spin–orbit coupling a gap in r²SCAN is usually too narrow, so it needn't be nearer the real one than the gap without."], "caution": "Some of these results are doubtful; see the notes after them.", "structure": {"cell": {"a": 4.043, "c": 9.226}, "sites": [["Bi", "2b", "1/3", "2/3", 0], ["S", "2b", "1/3", "2/3", 0.3425], ["F", "2a", 0, 0, 0.0847]], "relaxed_in": "r²SCAN", "starting_structure": "a calculated one from the Open Quantum Materials Database"}, "values": {"gap_slope_with_pressure_meV_per_GPa": 15.7, "gap_slope_with_log_volume_eV": -0.66, "least_direct_gap_slope_with_log_volume_eV": 1.53, "hydrostatic_bulk_modulus_GPa": 42.5}, "ground_state": {"method": "r²SCAN", "program": "dft", "energy_above_hull_meV_per_atom": 61, "band_gap_eV": 1.96, "band_gap_with_spin_orbit_eV": 1.38, "magnetic_order": "none"}, "notes_on_the_results": {"notes": ["With 2% less and more volume (steps of 0.02 in ln V), and the shape and atoms relaxed, the pressure changes by +0.97 and −0.73 GPa, which is a bulk modulus of 42.5 GPa. Each 1% of volume changes a by 0.06% and c by 0.89%.", "The r²SCAN gap changes by +13 meV when squeezed and by −14 meV when stretched, so dE/d ln V is −0.66 eV and dE/dP is 15.7 meV per GPa.", "The least direct gap changes by −29 meV when squeezed and by +32 meV when stretched, so its dE/d ln V is 1.53 eV and its dE/dP is −36.1 meV per GPa.", "A slope of under 1 eV in the volume is within the method's error, so even its sign is unsure."]}, "run_times": {"this_property": ["r²SCAN relaxation in a fixed cell, 7 runs (6 atoms, 324 k-points): from 10 s (1 step) to 20 s (5 steps) on 4 vCPUs (AMD EPYC), summing to 99 s.", "r²SCAN single point with band energies, 3 runs (6 atoms, 108 k-points): from 7 s (bands at 41 k-points) to 8 s (bands at 43 k-points) on 4 vCPUs (AMD EPYC), summing to 22 s.", "Together these used 8.1 vCPU-minutes."]}}